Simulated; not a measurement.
{"formula": "LuNiSi3", "space_group": "Cmmm", "property": "sound speeds, the Debye temperature, and rough estimates of the thermal conductivity", "method": {"name": "Christoffel's equation for sound, starting from the crystal as relaxed in BLYP", "program": "dft", "run_in": "BLYP", "by_quantity": ["Debye temperature, longitudinal speed of sound, transverse speed of sound: BLYP, from the elastic constants"], "in_general": "The elastic constants, from strained cells in the ground state's own method, give the speeds and the Debye temperature. Cahill's model gives the conductivity of a glass, and Slack's formula a rough one for the crystal, with no scattering calculated and the anharmonicity guessed from Poisson's ratio. In our test on 51 measured crystals, with r²SCAN's elastic constants, Slack's was typically off by a factor of 2.6, either way. The ground state's own program gives the stresses. Our own scripts fit the elastic constants to them, and apply the published formulas."}, "caution": "Some of these results are doubtful; see the notes after them.", "values": {"longitudinal_sound_speed_of_a_polycrystal_in_km/s": 5.56, "shear_sound_speed_of_a_polycrystal_in_km/s": 3.24, "Debye_mean_of_the_sound_speeds_in_km/s": 3.57, "highest_sound_speed_in_any_direction_in_km/s": 6.39, "lowest_sound_speed_in_any_direction_in_km/s": 2.91, "acoustic_impedance_of_a_polycrystal_in_MRayl": 35.2, "Debye_temperature_from_the_elastic_constants_in_K": 417, "least_lattice_thermal_conductivity_at_300_K_by_Cahill's_model_in_W/(m_K)": 0.91, "lattice_thermal_conductivity_at_300_K_by_Slack's_formula_in_W/(m_K)": null}, "structure": {"cell": {"a": 3.971, "b": 21.032, "c": 3.989}, "sites": [["Lu", "4i", 0, 0.1695, 0], ["Ni", "4j", 0, 0.3896, 0.5], ["Si", "4i", 0, 0.4435, 0], ["Si", "4j", 0, 0.0566, 0.5], ["Si", "4j", 0, 0.2821, 0.5]], "relaxed_in": "BLYP", "starting_structure": "a calculated one, made by putting other elements into a structure from the Materials Project or the Crystallography Open Database and relaxing it with the learned potential PET-OMat"}, "notes_on_the_results": {"notes": ["Sound, from the elastic constants by the DFT code's BLYP: in a polycrystal 5.56 km/s lengthwise and 3.24 in shear, from a bulk modulus of 107 GPa, a shear modulus of 66.5 GPa and a density of 6.34 g/cm³. Its acoustic impedance is 35.2 MRayl.", "The three waves' speeds in km/s are 5.46, 3.48 and 2.91 along a; 6.39, 3.48 and 3.00 along b; 5.34, 3.00 and 2.91 along c. Over all directions they range from 2.91 to 6.39.", "Debye temperature: 417 K, from a mean speed of 3.57 km/s, which is over the single crystal's directions and weights the slowest waves most.", "Cahill's model gives 0.91 W/(m K) at 300 K for the conductivity that its lattice would have as a glass, which is roughly the least that it could have.", "In BLYP it is a metal, whose electrons carry and scatter heat, so Slack's estimate is left out.", "A strain moves atoms by up to 0.15 Å, so a constant may depend on the strain's size."]}, "run_times": {"this_calculation": ["BLYP relaxation in a fixed cell for the elastic constants, 15 runs (10 atoms, 17×17×17 k-mesh): from 91 s (4 steps) to 17 min (11 steps) on 16 vCPUs, summing to 1.7 h.", "BLYP single point for the elastic constants (10 atoms, 17×17×17 k-mesh): 23 s on 16 vCPUs (AMD EPYC).", "Together these used 27 vCPU-hours."]}}